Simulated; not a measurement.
{"formula": "C4H6F4Li2N2O11S4", "space_group": "P-1", "property": "core-level binding energy in X-ray photoemission", "of": {"line": "N 1s"}, "method": {"name": "HSE06 without the valence electrons' spin–orbit coupling, with a core electron taken out of one atom in a supercell of 132 atoms, and the valence electrons relaxed (ΔSCF)", "program": "dft", "known_error": "In our tests without moments, this calculation in HSE06 missed 25 measured lines of B to Ti by 0.45 eV on average, mostly on the low side."}, "notes": ["The hole leaves the supercell charged. The DFT code adds 0.79 eV for its periodic images, with the electrons' permittivity of 2.1 to 2.4 that it gives in r²SCAN.", "Counted from the valence band's top, an energy tells as much of that top as of the atom's charge, and a spectrum that is counted from the Fermi level would lie higher.", "The sites of N are numbered as the structure lists them, and a value without a site is the mean over its atoms.", "The energies are the calculation's own, with no measured line to set their scale. In the supercell, the DFT code's search for a lower state of the electrons was off. Satellites, vibrations and surfaces are left out.", "The remaining notes are on the crystal's structure and ground state.", "The gap in r²SCAN+rVV10 is typically 20 to 30% too narrow, by our tests."], "caution": "The crystal's structure or ground state is in some doubt; see the notes after the results.", "values": {"binding_energy_from_the_valence_band_top_eV": 395.82, "binding_energy_from_the_valence_band_top_by_site_eV": {"N1": 395.7, "N2": 395.94}, "counted_from": "the valence band's top"}, "structure": {"cell": {"a": 7.267, "b": 9.204, "c": 12.681, "alpha": 77.43, "beta": 77.21, "gamma": 73.43}, "sites": [["Li", "2i", 0.0227, 0.5022, 0.3267], ["Li", "2i", 0.3714, 0.4198, 0.8151], ["C", "2i", 0.0577, 0.8658, 0.6526], ["C", "2i", 0.1735, 0.7224, 0.7085], ["C", "2i", 0.3379, 0.729, 0.7642], ["C", "2i", 0.4852, 0.1226, 0.1934], ["N", "2i", 0.14, 0.7555, 0.0115], ["N", "2i", 0.5022, 0.3201, 0.484], ["H", "2i", 0.0175, 0.0599, 0.2865], ["H", "2i", 0.0461, 0.1583, 0.3868], ["H", "2i", 0.154, 0.9279, 0.5934], ["H", "2i", 0.3463, 0.1868, 0.2328], ["H", "2i", 0.488, 0.8284, 0.893], ["H", "2i", 0.4917, 0.0012, 0.2049], ["S", "2i", 0.0739, 0.2484, 0.9906], ["S", "2i", 0.2254, 0.7234, 0.1192], ["S", "2i", 0.291, 0.2979, 0.5021], ["S", "2i", 0.3822, 0.7103, 0.4184], ["O", "2i", 0.0964, 0.2311, 0.1016], ["O", "2i", 0.1641, 0.6092, 0.2051], ["O", "2i", 0.1505, 0.5943, 0.7162], ["O", "2i", 0.1637, 0.3404, 0.5997], ["O", "2i", 0.1457, 0.365, 0.911], ["O", "2i", 0.2076, 0.6607, 0.4588], ["O", "2i", 0.2213, 0.3484, 0.3999], ["O", "2i", 0.3608, 0.8679, 0.754], ["O", "2i", 0.4292, 0.7163, 0.0908], ["O", "2i", 0.4332, 0.6126, 0.8117], ["O", "2i", 0.5031, 0.3257, 0.6841], ["F", "2i", 0.1328, 0.8783, 0.1678], ["F", "2i", 0.201, 0.0932, 0.9505], ["F", "2i", 0.3251, 0.1175, 0.5207], ["F", "2i", 0.3135, 0.8926, 0.3957]], "relaxed_in": "r²SCAN+rVV10", "starting_structure": "a measured one from the Crystallography Open Database"}, "ground_state": {"method": "r²SCAN+rVV10", "program": "dft", "energy_above_hull_meV_per_atom": 274, "magnetic_order": "none"}, "notes_on_the_results": {"notes": ["The same calculation in plain r²SCAN gives a mean of 397.15 eV. Part of that difference is the core's own, and alike in all of the element's crystals.", "The remaining notes are on the crystal's structure and ground state.", "The crystal's relaxation moved far from the starting structure.", "Its volume ends 7% smaller than in the measured structure from which it began. The calculation leaves out thermal and zero-point expansion."]}, "run_times": {"this_property": ["HSE06 single point (66 atoms, 8 k-points): 65 s on 16 vCPUs (Intel Xeon).", "r²SCAN DFPT permittivity and Born charges with their ground state (66 atoms, 18 k-points, further k-points of its own for the field's response): 1.7 min on 16 vCPUs (Intel Xeon).", "pydefect, image-charge correction: 1 s on 4 vCPUs (AMD EPYC).", "HSE06 ΔSCF core-level binding energy from a ground state and a spin-polarised core-hole run, 2 runs (132 atoms, 4 k-points): 28 to 35 min each on 32 vCPUs (Intel Xeon).", "r²SCAN+rVV10 single point (66 atoms, 8 k-points): 9 s on 16 vCPUs (Intel Xeon).", "r²SCAN single point (66 atoms, 8 k-points): 8 s on 16 vCPUs (Intel Xeon).", "r²SCAN ΔSCF core-level binding energy from a ground state and a spin-polarised core-hole run, 2 runs (132 atoms, 4 k-points): 2.9 to 3.7 min each on 16 vCPUs (Intel Xeon).", "Together these used 36 vCPU-hours."]}}